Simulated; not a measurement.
{"formula": "BaCaSb", "space_group": "P4/nmm", "property": "magnetic moments under pressure", "method": {"name": "r²SCAN+rVV10, from cells of slightly less and more volume with the shape and atoms relaxed, at 0 K", "program": "dft", "known_error": "In our tests of r²SCAN on three strongly magnetic metals, the net moment's fall with pressure was within 12% of the measured one in two of them, but three times too small in YFe₂, and in 29 crystals whose d ln m/d ln V was 1 or more, another meta-GGA found no magnetic order in half, and typically differed by a factor of two in the rest."}, "notes": ["The values leave out spin–orbit coupling."], "caution": "The crystal's structure or ground state is in some doubt; see the notes after the results.", "values": {"log_moment_slope_with_log_volume": 0.27, "hydrostatic_bulk_modulus_GPa": 30.8}, "structure": {"origin_choice": 2, "cell": {"a": 4.931, "c": 9.103}, "sites": [["Ba", "2c", 0.25, 0.25, 0.356], ["Ca", "2a", 0.75, 0.25, 0], ["Sb", "2c", 0.25, 0.25, 0.76]], "relaxed_in": "r²SCAN+rVV10", "starting_structure": "a calculated one from the Alexandria database"}, "ground_state": {"method": "r²SCAN+rVV10", "program": "dft", "energy_above_hull_meV_per_atom": 71, "magnetic_order": "ferromagnetic", "kind_of_order_is_decided_in_this_method": false}, "notes_on_the_results": {"notes": ["With 2% less and more volume (steps of 0.02 in ln V), and the shape and atoms relaxed, in the same magnetic order, the pressure changes by +0.64 and −0.59 GPa, which is a bulk modulus of 30.8 GPa. Each 1% of volume changes a by 0.33% and c by 0.34%.", "The integral of the spin density's size, which is 0.34 μB per atom, changes by −0.61% when squeezed and by +0.47% when stretched, so d ln m/d ln V is 0.27. The net moment changes by −0.006 and +0.005 μB per formula unit.", "The remaining notes are on the crystal's structure and ground state.", "The crystal lies 71 meV per atom above another structure of this formula, one from our own calculations in space group I4/mmm.", "The magnetic order is undecided, since the lowest states are too close to rank with confidence. DFT often gives a metal weak moments that the real one lacks, so this one's may not be real."]}, "run_times": {"this_property": ["r²SCAN+rVV10 relaxation in a fixed cell, 5 runs (6 atoms, 392 k-points, spin-polarised): from 12 s (1 step) to 18 s (3 steps) on 16 vCPUs (AMD EPYC), summing to 69 s."]}}